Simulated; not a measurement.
{"formula": "Na2CeF6", "space_group": "P321", "property": "spin–orbit splittings at the band edges", "method": {"name": "r²SCAN with spin–orbit coupling", "program": "dft", "known_error": "In our tests on 11 semiconductors with no atom heavier than tellurium, r²SCAN's split-off energies were typically 5% under the measured ones (in Carrier and Wei, arXiv:cond-mat/0403409), while its gaps are usually too narrow, and its spin splittings have had only one test against measurement (Sakano et al., arXiv:1205.3005)."}, "notes": ["The bands, and so the gap, were made self-consistent with spin–orbit coupling, with no atom moved.", "Coordinates of k are in the reciprocal axes of the conventional cell.", "The remaining notes are on the crystal's structure and ground state.", "The gap of a halide in r²SCAN is typically 25 to 35% too narrow, by our tests."], "values": {"r²SCAN_gap_without_the_coupling_eV": 2.7, "r²SCAN_gap_with_the_coupling_eV": 2.58, "valence_top_at": "near k = (0.5, 0, 0.36)", "conduction_bottom_at": "A", "valence_spin_splitting_meV": 13, "conduction_spin_splitting_meV": 0, "conduction_spin_splitting_coefficient_α_eV_Å": "under 0.05"}, "structure": {"cell": {"a": 5.916, "c": 3.707}, "sites": [["Na", "2d", "1/3", "2/3", 0.4408], ["Ce", "1a", 0, 0, 0], ["F", "3e", 0.6281, 0, 0], ["F", "3f", 0.2521, 0, 0.5]], "relaxed_in": "r²SCAN", "starting_structure": "a calculated one from the Materials Project"}, "ground_state": {"method": "r²SCAN", "program": "dft", "energy_above_hull_meV_per_atom": 0, "magnetic_order": "none"}, "notes_on_the_results": {"notes": ["Without the coupling, neither edge is a threefold level that lies clear of the other bands, so no split-off energy is given.", "Spins at the valence edge: the band's two branches lie 13 meV apart. The edge is a valley away from the k-points at which time reversal makes them meet, so it has no linear coefficient.", "Spins at the conduction edge: the band's two branches lie within 1 meV of each other. Near A they have no splitting that is linear in k, or one with a coefficient under 0.05 eV Å."]}, "run_times": {"this_property": ["r²SCAN+SOC single point with band energies (9 atoms, 96 k-points, with a search for the band edges over many further k-points): 9 s on 16 vCPUs (AMD EPYC)."]}}